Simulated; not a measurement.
{"formula": "YNiGa3Al", "space_group": "Cmcm", "property": "Bader charges", "method": {"name": "r²SCAN, with Bader's analysis of the density", "program": "our DFT code", "known_error": "In our tests on over 100 crystals, our DFT code's and VASP's mean charges of an element differed by 0.01 e in the median, and by about 0.3 e at most, in perchlorates, where our DFT code's match a calculation with all the electrons."}, "notes": ["Sites are numbered by element in the order of the structure's list, and are given only where an element's atoms differ by 0.05 e or more.", "A Bader charge is not an oxidation state: in a salt it's usually smaller, and in an alloy it also counts how the atoms share the space.", "Our own script averages the atoms' charges, and gives any maximum of the density on a bond between two like atoms of a non-metal or metalloid to those atoms.", "Electrons between the atoms, as in an electride, count as an atom's unless the density has a maximum there."], "structure": {"cell": {"a": 4.036, "b": 15.255, "c": 6.531}, "sites": [["Y", "4c", 0, 0.3811, 0.25], ["Ni", "4c", 0, 0.726, 0.25], ["Ga", "4a", 0, 0, 0], ["Ga", "8f", 0, 0.1859, 0.053], ["Al", "4c", 0, 0.5751, 0.25]], "relaxed_in": "r²SCAN", "starting_structure": "a calculated one from the Open Quantum Materials Database"}, "values": {"mean_charges_e": {"Y": 1.59, "Ni": -1.24, "Ga": -0.38, "Al": 0.78}, "charges_of_unlike_sites_e": {"Ga1": -0.79, "Ga2": -0.17}, "mean_basin_volumes_Å3": {"Y": 15.5, "Ni": 16.7, "Ga": 18.3, "Al": 13.4}}, "ground_state": {"method": "r²SCAN", "program": "our DFT code", "energy_above_hull_meV_per_atom": 70, "magnetic_order": "none"}, "run_times": {"this_property": ["Our DFT code, r²SCAN single point with Bader charges (12 atoms, 480 k-points): 19 s on 16 vCPUs (AMD EPYC)."]}}